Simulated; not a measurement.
{"formula": "Ag2MgSnS4", "space_group": "P-42m", "property": "lattice thermal conductivity", "of": {"temperature_K": 300}, "method": {"name": "the phonons' Boltzmann equation with three-phonon, four-phonon and isotope scattering, and wave-like tunnelling between branches, on forces from r²SCAN", "program": "The DFT code, phono3py 4.13 and FourPhonon 1.3, with our own scripts for the force constants", "known_error": "In our test of r²SCAN near 300 K on 7 crystals with such strongly damped phonons, it was typically a factor of 1.4 from the measured value, and mostly too low."}, "notes": ["The crystal is taken as perfectly ordered, and any mixing of its elements on one kind of site, as in a solid solution, would usually lower the conductivity, and greatly if their masses differ widely.", "The conductivity is a mean over directions, for the perfect lattice as it is at 0 K, whether or not that survives to this temperature.", "The force constants were fitted to the forces in 140 randomly displaced supercells, with Born charges found by perturbation theory with r²SCAN.", "The strongest bonds set the cubic forces' share, which says little of a loosely held atom.", "The carriers' medians are weighted by the heat that each mode carries, and that of the free path needn't be the product of the other two. These medians follow whichever modes still carry the heat, so more scattering can raise them.", "Branches are counted from the lowest at each wavevector.", "The phonons' mesh has 1,331 wavevectors, and a listed mode's share of the heat is that of all its equivalent wavevectors together. The modes nearest Γ also stand for the longer waves that the mesh misses, so their shares, and those of the lowest frequencies, depend on the mesh. The four-phonon rates are sampled at random, so the lifetime and share of a mode that is scattered mostly that way can be far off.", "Tunnelling between branches is in the conductivity, and is left out of the shares of the heat and of the medians.", "The grains' walls are taken to scatter every phonon. The values by axis within one grain have the bulk crystal's tunnelling.", "Wavevectors q are in the reciprocal axes of the conventional cell.", "The values leave out spin–orbit coupling.", "The remaining notes are on the crystal's structure and ground state.", "r²SCAN puts Cu's and Ag's filled d levels too high, so such a compound's gap is typically 0.6 to 1.1 eV too narrow, and can close."], "caution": "Some of these results are doubtful; see the notes after them.", "values": {"conductivity_W_per_m_K": 1.1, "conductivity_by_axis_W_per_m_K": {"a": 1.3, "b": 1.3, "c": 0.83}, "isotopically_pure_conductivity_W_per_m_K": 1.1, "conductivity_in_100_nm_grains_W_per_m_K": 0.9, "conductivity_by_axis_within_one_100_nm_grain_W_per_m_K": {"a": 1.1, "b": 1.1, "c": 0.62}, "frequency_below_which_heat_is_carried_in_100_nm_grains_cm-1": {"50%": 60, "90%": 165}, "percent_of_heat_by_the_lowest_three_branches_in_100_nm_grains": 38, "lattice_thermal_diffusivity_mm2_per_s": 0.7, "isochoric_heat_capacity_MJ_per_m3_K": 1.59, "heat_carriers": {"median_free_path_nm": 6.9, "median_speed_km_per_s": 1.9, "median_lifetime_ps": 3.5, "percent_of_heat_capacity_that_carries_half_the_heat": 1.9}, "frequency_below_which_heat_is_carried_cm-1": {"50%": 42, "90%": 94}, "percent_of_heat_by_frequency_cm-1": {"0 to 25": 36, "25 to 50": 18, "50 to 75": 20, "75 to 100": 16, "100 to 125": 1, "125 to 150": 0, "150 to 175": 1, "175 to 200": 0, "200 to 225": 1, "225 to 250": 2, "over 250": 4}, "percent_of_heat_by_branch": {"1": 20, "2": 16, "3": 14, "4": 5, "5": 1, "6": 1, "7 to 24": 43}, "modes_that_carry_the_most_heat": [{"branch": 1, "at": "q = (1/11, 0, 0)", "equivalent_wavevectors": 4, "frequency_cm-1": 11, "speed_km_per_s": 1.9, "lifetime_ps": 85, "percent_of_heat": 3.7}, {"branch": 1, "at": "q = (1/11, 0, 1/11)", "equivalent_wavevectors": 8, "frequency_cm-1": 11, "speed_km_per_s": 1.4, "lifetime_ps": 87, "percent_of_heat": 3.6}, {"branch": 2, "at": "q = (1/11, 0, 0)", "equivalent_wavevectors": 4, "frequency_cm-1": 12, "speed_km_per_s": 2.2, "lifetime_ps": 60, "percent_of_heat": 3.5}, {"branch": 2, "at": "q = (1/11, 1/11, 0)", "equivalent_wavevectors": 4, "frequency_cm-1": 19, "speed_km_per_s": 2.4, "lifetime_ps": 45, "percent_of_heat": 2.7}, {"branch": 1, "at": "q = (1/11, 1/11, 1/11)", "equivalent_wavevectors": 8, "frequency_cm-1": 13, "speed_km_per_s": 1.5, "lifetime_ps": 56, "percent_of_heat": 2.3}, {"branch": 1, "at": "q = (0, 0, 1/11)", "equivalent_wavevectors": 2, "frequency_cm-1": 10, "speed_km_per_s": 1.9, "lifetime_ps": 95, "percent_of_heat": 2.1}, {"branch": 2, "at": "q = (0, 0, 1/11)", "equivalent_wavevectors": 2, "frequency_cm-1": 10, "speed_km_per_s": 1.9, "lifetime_ps": 95, "percent_of_heat": 2.1}, {"branch": 3, "at": "q = (1/11, 0, 0)", "equivalent_wavevectors": 4, "frequency_cm-1": 21, "speed_km_per_s": 3.6, "lifetime_ps": 12, "percent_of_heat": 2.0}], "heat_capacity_weighted_anharmonic_linewidth_percent_of_frequency": 5.7, "cubic_forces_at_classical_thermal_displacements_percent_of_harmonic": 23, "four_phonon_percent_of_heat_carrying_phonons_scattering": 32, "tunnelling_percent_of_conductivity": 13}, "structure": {"cell": {"a": 5.65, "c": 5.98}, "sites": [["Ag", "2e", 0.5, 0, 0], ["Mg", "1b", 0.5, 0.5, 0.5], ["Sn", "1c", 0, 0, 0.5], ["S", "4n", 0.2471, 0.2471, 0.2653]], "relaxed_in": "r²SCAN", "starting_structure": "a calculated one, made by putting other elements into a structure from the Materials Project or the Crystallography Open Database and relaxing it with the learned potential PET-OMat"}, "ground_state": {"method": "r²SCAN", "program": "dft", "energy_above_hull_meV_per_atom": 22, "magnetic_order": "none"}, "notes_on_the_results": {"notes": ["The conductivity would be 53% higher without four-phonon scattering, and unchanged in the relaxation-time approximation.", "Our own correction for the longest sound waves, which phono3py's mesh samples poorly, gives 10% of the conductivity.", "Tunnelling isn't calculated again for the mean values without four-phonon scattering, with one isotope of each element and in grains, but is held at 0.14 W/(m K).", "By the fitted force constants, the lowest optical mode at Γ is 30 cm⁻¹, moving the atoms mostly along c, with 86% of its kinetic energy on Ag and 14% on S; and the lowest mode of the waves that double the cell, at A, is 24 cm⁻¹, moving the atoms mostly perpendicular to c, with 88% of its kinetic energy on Ag and 12% on S. Under 40 cm⁻¹ the fit can be off by tens of cm⁻¹, and can hide a weak instability.", "At 300 K its phonons are strongly damped. Heat then also shifts their frequencies, which is left out, and can change the value by a third or more.", "A separate calculation of its harmonic spectrum, by frozen waves, found no imaginary mode at its own wavevectors.", "The remaining notes are on the crystal's structure and ground state.", "Another structure of this formula, one from Alexandria in space group I-4, lies 17 meV per atom below the crystal."]}, "run_times": {"this_property": ["Drawing of randomly displaced supercells: 2 s on 4 vCPUs (AMD EPYC).", "r²SCAN single point, 44 runs: from 8 s (40 atoms, 2×2×2 k-mesh) to 20 s (40 atoms, 16 k-points) on 16 vCPUs (AMD EPYC), summing to 8.7 min.", "r²SCAN single point, 100 runs: from 13 s (24 atoms, 2×2×2 k-mesh) to 28 s (32 atoms, 9 k-points) on 4 vCPUs (AMD EPYC), summing to 34 min.", "r²SCAN DFPT permittivity and Born charges with their ground state (8 atoms, 128 k-points, further k-points of its own for the field's response): 18 s on 16 vCPUs (AMD EPYC).", "phono3py and FourPhonon, phonon Boltzmann transport with three-phonon scattering and randomly sampled four-phonon processes, after a fit of force constants to given forces (8 atoms, 1,331 three-phonon q-points): 2.8 min on 16 vCPUs (Intel Xeon).", "Together these used 5.4 vCPU-hours."]}}